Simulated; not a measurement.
{"formula": "CdZn4Se5", "space_group": "P3m1", "property": "refractive index and optical absorption", "method": {"name": "r²SCAN by independent particles, moved to HSE06's gap, without excitons, local fields, phonons or spin–orbit coupling", "program": "dft", "known_error": "In our tests on 54 crystals with direct gaps over 1.2 eV, it missed the refractive index measured below the gap by 3% on average, while Abbe numbers were about a quarter too high, and absorption near the edge was often only half the measured."}, "notes": ["The onsets share the error of HSE06's gap. In our tests on 150 semiconductors to which it gave 1 to 4 eV, HSE06 missed the measured gap by 0.3 eV on average, and was up to about 1 eV too narrow in ionic ones.", "The remaining notes are on the crystal's structure and ground state.", "The gap in r²SCAN is typically 20 to 30% too narrow, by our tests."], "caution": "Some of these results are doubtful; see the notes after them.", "values": {"refractive_index_at_long_wavelengths": 2.46, "electronic_permittivity": 6.07, "refractive_index_at_589_nm": 2.68, "refractive_index_at_589_nm_by_polarisation": {"across c": 2.66, "along c": 2.72}, "birefringence_at_long_wavelengths": 0.038, "birefringence_at_589_nm": 0.06, "abbe_number": null, "onset_of_direct_absorption_at_1_per_μm_eV": 2.01, "onset_above_band_gap_eV": 0.17, "onset_of_direct_absorption_at_10_per_μm_eV": 3.61, "direct_absorption_at_589_nm_per_μm": 1.2, "efficiency_of_an_ideal_solar_cell_0.5_μm_thick_by_direct_absorption_percent": 20.6}, "structure": {"cell": {"a": 4.056, "c": 33.552}, "sites": [["Cd", "1a", 0, 0, 0], ["Cd", "1a", 0, 0, 0.2086], ["Zn", "1a", 0, 0, 0.4083], ["Zn", "1a", 0, 0, 0.6026], ["Zn", "1a", 0, 0, 0.7969], ["Zn", "1b", "1/3", "2/3", 0.1024], ["Zn", "1b", "1/3", "2/3", 0.3112], ["Zn", "1b", "1/3", "2/3", 0.5055], ["Zn", "1b", "1/3", "2/3", 0.6997], ["Zn", "1b", "1/3", "2/3", 0.8938], ["Se", "1a", 0, 0, 0.0787], ["Se", "1a", 0, 0, 0.2872], ["Se", "1a", 0, 0, 0.4816], ["Se", "1a", 0, 0, 0.6758], ["Se", "1a", 0, 0, 0.8701], ["Se", "1b", "1/3", "2/3", 0.1753], ["Se", "1b", "1/3", "2/3", 0.3844], ["Se", "1b", "1/3", "2/3", 0.5787], ["Se", "1b", "1/3", "2/3", 0.773], ["Se", "1b", "1/3", "2/3", 0.9667]], "relaxed_in": "r²SCAN", "starting_structure": "a calculated one from the Alexandria database"}, "ground_state": {"method": "r²SCAN", "program": "dft", "energy_above_hull_meV_per_atom": 20, "magnetic_order": "none"}, "notes_on_the_results": {"notes": ["Every transition is moved up by 0.49 eV, which makes the least direct gap 1.84 eV, as in HSE06. That is also its band gap.", "The transition across r²SCAN's least direct gap, at Γ, is allowed: its Kane energy 2|p|²/m is 2.42 eV, as a mean over polarisations (3.6 across c and 0.00 along c). That is summed over the 2 transitions within about 0.03 eV of the lowest.", "Some polarisation reaches 1 per μm at 1.94 eV, and at 2.24 eV all of them do, a spread of 0.30 eV. By axis, it is first reached at 1.94 eV across c and 2.24 eV along c.", "Up to 9 eV, the mean ε₂, smoothed by 0.1 eV, has peaks of 10 at 5.6 eV and 10 at 7.3 eV.", "Light of 589 nm lies above the direct gap, so the index there is the real part of a complex one, which we haven't tested and which can change fast with the wavelength. The mean index rises by 0.0793 from 656 to 486 nm, for an Abbe number of 21.1, which doesn't count, since the crystal absorbs at or near those wavelengths.", "Sunlight (AM1.5G) offers 18.5 mA/cm² above the band gap of 1.84 eV, of which a film 500 nm thick on a mirror, with no reflection at its front, absorbs 14.6. With only the radiative loss of a perfect absorber with that gap, a film's efficiency would be 20.6%.", "Spin–orbit coupling, which is left out, narrows the least direct gap by 0.14 eV, and may move the onsets by as much.", "The remaining notes are on the crystal's structure and ground state.", "Another structure of this formula, one from the Materials Project in space group I-4m2, lies 11 meV per atom below the crystal."]}, "run_times": {"this_property": ["HSE06 single point with band energies (20 atoms, 49 k-points, bands at 1 k-point): 75 s on 32 vCPUs (AMD EPYC).", "r²SCAN single point with independent-particle optics, 2 runs (20 atoms, 49 k-points): 52 s (1 k-point for the optics, 30 empty bands) and 25 min (88 empty bands, k·p interpolation between the k-points) on 4 vCPUs (AMD EPYC).", "Together these used 2.4 vCPU-hours."]}}